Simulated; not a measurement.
{"formula": "PbUO2(SeO3)2", "space_group": "Pmc2_1", "property": "refractive index and optical absorption", "method": {"name": "r²SCAN by independent particles, moved to HSE06's gap, without excitons, local fields, phonons or spin–orbit coupling", "program": "dft", "known_error": "In our tests on 54 crystals with direct gaps over 1.2 eV, it missed the refractive index measured below the gap by 3% on average, while Abbe numbers were about a quarter too high, and absorption near the edge was often only half the measured."}, "notes": ["The onsets share the error of HSE06's gap.", "Coordinates of k are in the reciprocal axes of the conventional cell.", "The remaining notes are on the crystal's structure and ground state.", "Where empty 5f levels set the gap, that in r²SCAN can be far narrower than a hybrid functional's, and we haven't tested it against measurement.", "With spin–orbit coupling a gap in r²SCAN is usually too narrow, so it needn't be nearer the real one than the gap without."], "caution": "Some of these results are doubtful; see the notes after them.", "values": {"refractive_index_at_long_wavelengths": 1.95, "electronic_permittivity": 3.79, "refractive_index_at_589_nm": 2.0, "refractive_index_at_589_nm_by_polarisation": {"along a": 2.05, "along b": 1.91, "along c": 2.04}, "birefringence_at_long_wavelengths": 0.127, "birefringence_at_589_nm": 0.143, "abbe_number": 22, "onset_of_direct_absorption_at_1_per_μm_eV": 3.77, "onset_above_band_gap_eV": 0.22, "onset_of_direct_absorption_at_10_per_μm_eV": 3.92, "direct_absorption_at_589_nm_per_μm": 0, "efficiency_of_an_ideal_solar_cell_0.5_μm_thick_by_direct_absorption_percent": 0.5}, "structure": {"cell": {"a": 11.955, "b": 5.922, "c": 11.464}, "sites": [["Pb", "2a", 0, 0.0082, 0], ["Pb", "2b", 0.5, 0.4377, 0.2003], ["U", "4c", 0.2481, 0.5039, 0.4454], ["Se", "2a", 0, 0.3531, 0.2516], ["Se", "2b", 0.5, 0.1043, 0.9326], ["Se", "4c", 0.2677, 0.1391, 0.669], ["O", "2a", 0, 0.0893, 0.1995], ["O", "2b", 0.5, 0.1993, 0.7948], ["O", "4c", 0.1073, 0.3318, 0.3503], ["O", "4c", 0.1529, 0.3249, 0.0313], ["O", "4c", 0.1652, 0.1975, 0.5692], ["O", "4c", 0.2197, 0.2508, 0.7951], ["O", "4c", 0.3463, 0.3406, 0.3589], ["O", "4c", 0.3518, 0.3509, 0.6135], ["O", "4c", 0.3902, 0.245, 0.9969]], "relaxed_in": "r²SCAN", "starting_structure": "a measured one from the Crystallography Open Database"}, "ground_state": {"method": "r²SCAN", "program": "dft", "energy_above_hull_meV_per_atom": 0, "magnetic_order": "none"}, "notes_on_the_results": {"notes": ["Every transition is moved up by 1.39 eV, which makes the least direct gap 3.56 eV, as in HSE06. That is also its band gap, to within 0.02 eV.", "The transition across r²SCAN's least direct gap, at the zone-boundary point k = (0, 0.5, 0), is forbidden or nearly so: its Kane energy 2|p|²/m is under 0.01 eV. The first transition at that point whose mean Kane energy is 1 eV or more lies 2.82 eV higher.", "The polarisations' onsets lie close together: their spread, from where one reaches 1 per μm to where all do, is 0.05 eV.", "Up to 11 eV, the mean ε₂, smoothed by 0.1 eV, has peaks of 1.9 at 4.4 eV and 5.3 at 8.6 eV.", "Local fields, which are strong in a molecule or a molecular ion, would lower the index most along its bonds, and can halve the birefringence. With an empty 5f shell, the real absorption can begin far under HSE06's gap. UO₃'s begins about 1 eV under it (Wei et al., Chem. Sci. 16, 6744, 2025), and uranyl salts absorb from 2.5 eV (Skrodzki et al., Sci. Rep. 8, 11629, 2018), though our HSE06 gives UO₂F₂ a gap of 5.0 eV. If p, d or f levels of Pb and uranium form a band edge, spin–orbit coupling mixes them, which can brighten a weak or forbidden transition, though not one that parity forbids. r²SCAN misplaces the f levels of uranium, so the transitions from or to them are unreliable.", "Spin–orbit coupling, which is left out, narrows the least direct gap by 0.22 eV, and may move the onsets by as much.", "A uranyl group also absorbs light from about 2.5 eV (Skrodzki et al., 2018, Sci. Rep. 8, 11629), by an excitation within the group, which a band gap leaves out.", "The remaining notes are on the crystal's structure and ground state.", "The ground state's band edges weren't searched for again with spin–orbit coupling, so its gap with that may be too wide."]}, "run_times": {"this_property": ["HSE06 single point with band energies (48 atoms, 8 k-points, bands at 4 k-points): 5.3 min on 32 vCPUs (AMD EPYC).", "r²SCAN single point with independent-particle optics (48 atoms, 24 k-points, 12-point k-mesh for the optics, 427 bands, k·p interpolation between the k-points): 1.7 min on 16 vCPUs (AMD EPYC).", "r²SCAN single point with independent-particle optics (48 atoms, 24 k-points, 1 k-point for the optics, 120 empty bands): 60 s on 16 vCPUs (AMD EPYC).", "Together these used 3.6 vCPU-hours."]}}